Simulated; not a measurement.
{"formula": "MnNi6Rh", "space_group": "P4/mmm", "property": "electric field gradients and quadrupole couplings", "method": {"name": "r²SCAN", "program": "our DFT code", "known_error": "In our tests on 74 crystals, none a known magnet or with a U, 83 quadrupole couplings lay typically 10% from the measured ones, but small ones can be far off, and in four salts with nearly degenerate d orbitals Fe's Mössbauer splittings were mostly 1.6 to 3 times too large."}, "notes": ["The gradients are for atoms at rest. Vzz is the tensor's principal value of largest size. A coupling is the size of eQVzz/h, for the isotope's tabulated quadrupole moment Q (Stone, IAEA, INDC(NDS)-0833, 2021). A site's number counts its element's sites in the structure's order.", "The gradients are those of the magnetic state, whose order, uneven filling of the orbitals or slight distortion can give a site a gradient or an asymmetry that the structure's symmetry forbids. Where it makes a site's atoms differ, the largest is given. An NQR line leaves out the hyperfine field of that order, which would split it.", "The remaining notes are on the crystal's structure and ground state.", "r²SCAN can give a metal moments that are too large, or that the real one lacks, and can choose the wrong order."], "caution": "Some of these results are doubtful; see the notes after them.", "values": {"sites": {"Mn": {"Vzz_1e21_V_per_m2": -0.84, "asymmetry": 0.0, "Vzz_axis": "along c", "isotope": "55Mn", "quadrupole_coupling_size_MHz": 6.68, "highest_NQR_line_MHz": 2.0}, "Ni1": {"Vzz_1e21_V_per_m2": 2.2, "asymmetry": 0.3, "isotope": "61Ni", "quadrupole_coupling_size_MHz": 8.61, "highest_NQR_line_MHz": 4.37}, "Ni2": {"Vzz_1e21_V_per_m2": 2.4, "asymmetry": 0.11, "isotope": "61Ni", "quadrupole_coupling_size_MHz": 9.41, "highest_NQR_line_MHz": 4.72}, "Rh": {"Vzz_1e21_V_per_m2": 4.28, "asymmetry": 0.0}}}, "structure": {"cell": {"a": 5.048, "c": 3.584}, "sites": [["Mn", "1a", 0, 0, 0], ["Ni", "2f", 0, 0.5, 0], ["Ni", "4k", 0.2501, 0.2501, 0.5], ["Rh", "1c", 0.5, 0.5, 0]], "relaxed_in": "r²SCAN", "starting_structure": "a calculated one from the Alexandria database"}, "ground_state": {"method": "r²SCAN", "program": "our DFT code", "energy_above_hull_meV_per_atom": 23, "magnetic_order": "ferromagnetic"}, "notes_on_the_results": {"notes": ["By Löwdin's projections, Mn's d orbitals hold 5.69 electrons, and dxy + dx²−y² − (dxz + dyz)/2 − dz² is −0.01, with z along the axis of Vzz. These counts move charge from anions to cations, so they compare only between sites with like neighbours, and to about 0.03 electron. A positive imbalance makes Vzz more positive, but uneven p orbitals, which aren't counted, often outweigh it.", "The gradient at Ni1 and Ni2 is less sure than the known error says. In our repeats of gradients over 0.3 × 10²¹ V/m² that passed our other checks, our DFT code's and VASP's sizes differed by over a quarter at 17 of 48 sites of Ni and 12 of 44 of Ir, against 4% of all others.", "At Ni1, Ni2 and Rh, a coarser mesh of k-points may change the gradient by up to a quarter, or by 0.04 × 10²¹ V/m² where it is small.", "The remaining notes are on the crystal's structure and ground state.", "The ground state leaves out spin–orbit coupling, which is strong on Rh, and can change or remove the moments, and with them the order and any gap."]}, "run_times": {"this_property": ["Our DFT code, r²SCAN single point with electric field gradients, 2 runs (8 atoms, spin-polarised): 55 s (1,944 k-points) and 87 s (4,096 k-points) on 16 vCPUs.", "Our DFT code, r²SCAN single point (8 atoms, 900 k-points, spin-polarised): 2.0 min on 4 vCPUs (Intel Xeon).", "Together these used 46 vCPU-minutes."]}}